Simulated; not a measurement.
{"fragment": "CH3CCHC(CH3)O", "formula": "C5H7O", "face": "RhAl(110)", "about": "Part of a network of reactions for the thermal atomic layer deposition of RhAl on itself. The slab was cut from the crystal at rev-vdW-DF2's lattice (a = 2.990 Å), and is 6.4 Å thick, with its lowest 50% of atoms held and Al and Rh outermost. In rev-vdW-DF2 it had the lowest surface energy of 8 endings of 5 low-index faces that aren't polar, each in its smallest cell, at chemical potentials midway between those of the film's equilibria with its two neighbouring solids. In rev-vdW-DF2's tests of this slab with Cl, CO and an adatom, a finer k-mesh than the energies' moved an energy of adsorption by up to 0.04 eV (2.3%), a wider cell (where the site was the same) by 0.009 eV (0.5%), and more held layers by 0.06 eV (3.7%), where the percentages are of those energies' mean size.", "method": "Plane-wave PAW DFT. rev-vdW-DF2 made the structures and vibrations, from starts that learned potentials proposed, and r²SCAN+rVV10, optB88-vdW and RPBE are single points on those structures. optB88-vdW is close kin to rev-vdW-DF2, so their agreement shows little, and RPBE has no dispersion, so it binds large fragments too weakly. A star marks what is adsorbed. Each fragment is alone in its cell on a clean face, where a film that grows is crowded and rough. Energies are electronic, with no zero-point energy unless they say so. The slab is Al32Rh32, with its lowest 32 atoms held, in a cell of 1.01 nm² by 25 Å, with a dipole correction. Its k-mesh is 2×2 shifted for structures and 3×3 for energies, which are extrapolated from a Gaussian smearing of 0.2 eV. Each energy had a search for lower electronic states. rev-vdW-DF2's also tested for a magnet, and the other methods have spin only where it found one. Free molecules and solids were relaxed in rev-vdW-DF2 too, in cells and meshes of their own, and each method has one cutoff for them and the slab. Atoms count as bonded within 1.22 times the sum of their covalent radii plus 0.1 Å, and hollows of different stacking aren't told apart. Wavenumbers are with the slab held still, so by the reduced mass the stretch of a bond to one of its atoms is too low, by up to about half where that atom is much the lighter.", "search": "The learned potential PET-MAD relaxed 112 starts, which were made by docking it at random sites. It then tried 96 changes to the lowest. Another learned potential relaxed 144 more starts. DFT relaxed 5 of the proposed structures.", "known_errors": ["Against 9 binding energies of H, O and small molecules on Ru, Rh and Ir, derived from measurements, the mean absolute error was 0.33 eV (29% of the mean size) in rev-vdW-DF2, 0.49 (43%) in r²SCAN+rVV10, 0.33 (29%) in optB88-vdW and 0.29 (25%) in RPBE. In rev-vdW-DF2, all of them were too strong. RPBE's error is mostly that of NH₃ and two alkanes, which it binds too weakly or not at all. In rev-vdW-DF2, 7 differences between them of over 0.2 eV (0.61 on average) were 25% off, and 100% had the right sign. So rev-vdW-DF2 missed our pass mark (0.2 eV and 25%, with differences under 50% off and 85% right in sign). Trends between faces are barely tested. No measured case had a halogen, a precursor or a large ligand, or was on Mo or a compound.", "A random 75 early fragments were searched again, about three times as hard and from another seed. In rev-vdW-DF2 that found a state over 0.1 eV lower (3% of a mean formation energy) in 6 of them, by at most 0.8 eV. The larger ones among them had had about 50 to 65 starts on PET-MAD, where later ones have 112."], "first_starts_that_became_something_else_on_PET-MAD": {"CH3C(O)CHCCH2* + H*": 1}, "formation_energy_eV": {"reaction": "5 CH4(g) + H2O(g) → CH3CCHC(CH3)O* + 7.5 H2(g)", "rev-vdW-DF2": 4.46, "r²SCAN+rVV10": 4.95, "optB88-vdW": 4.4, "RPBE": 6.39, "range": "1.99 eV, 39% of their mean size (0.55 eV without RPBE)", "signs": "agree"}, "in_rev-vdW-DF2": {"bonded": "C to 1 Al and 2 Rh; C to 1 Rh; O to 1 Al", "bonds_to_the_slab_Å": {"C5–Rh(s)": [2.08, 2.42], "C5–Al(s)": [2.46], "C6–Rh(s)": [2.26], "O13–Al(s)": [1.86]}, "own_bonds_Å": {"C1–C5": 1.53, "C5–C6": 1.46, "C6–C8": 1.42, "C8–C9": 1.5, "C8–O13": 1.29}, "bader_charge_e": -0.92, "bader_charges_e": {"C1": -0.02, "C5": -0.36, "C6": -0.1, "C8": 0.71, "C9": 0.01, "O13": -1.31}, "work_function_eV": {"clean": 5.05, "with_it": 4.16}, "d_band_centre_of_the_bonded_atoms_when_clean_eV": -1.61, "largest_move_of_a_slab_atom_Å": 0.2, "poses_and_their_eV_above_it_on_the_structures_mesh": [["C to 1 Al and 2 Rh; C to 1 Rh; O to 1 Al", 0.0], ["C to 1 Rh; O to 1 Al", 0.03], ["C to 1 Al and 1 Rh; C to 1 Rh (×2); O to 1 Al", 0.1], ["C to 1 Rh (×2); H to 1 Rh; C to 1 Al and 1 Rh; O to 1 Al", 0.11]], "structure_Å": "C1 0.00 0.00 2.59; H2 -0.07 0.72 3.42; H3 1.01 0.10 2.17; H4 -0.10 -1.01 3.02; C5 -1.14 0.36 1.63; C6 -2.37 -0.21 2.16; H7 -2.25 -1.08 2.81; C8 -3.59 0.48 2.42; C9 -4.59 -0.08 3.38; H10 -5.58 -0.12 2.90; H11 -4.31 -1.08 3.74; H12 -4.69 0.61 4.24; O13 -3.89 1.63 1.90; Al(s) 0.12 -0.84 -0.10; Rh(s) -0.90 1.60 -0.02; Rh(s) -2.48 -0.78 -0.02; Al(s) -3.46 1.83 0.10"}, "run_times": ["a search for a fragment's poses with the learned potential PET-MAD (77 atoms): 414 s on 16 vCPUs (AMD EPYC).", "relaxations with a learned potential, and not DFT (77 atoms): 28 s on one shared H100.", "rev-vdW-DF2 relaxation of a slab, 6 runs (64 to 77 atoms): 21 to 433 s each on 16 vCPUs (AMD EPYC, Intel Xeon).", "rev-vdW-DF2 single point on a slab, with a search for lower electronic states, 4 runs (64 to 77 atoms): 12 to 165 s each on 16 vCPUs (AMD EPYC).", "r²SCAN+rVV10 single point on a slab, with a search for lower electronic states, 2 runs (64 to 77 atoms): 72 to 210 s each on 16 vCPUs (AMD EPYC, Intel Xeon).", "optB88-vdW single point on a slab, with a search for lower electronic states, 2 runs (64 to 77 atoms): 21 to 87 s each on 16 vCPUs (AMD EPYC, Intel Xeon).", "RPBE single point on a slab, with a search for lower electronic states, 2 runs (64 to 77 atoms): 18 to 82 s each on 16 vCPUs (AMD EPYC, Intel Xeon).", "rev-vdW-DF2 force constants of an adsorbate by finite differences in the DFT code, 3 runs (77 atoms): 252 to 895 s each on 16 vCPUs (AMD EPYC, Intel Xeon)."]}